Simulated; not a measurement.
{"formula": "NdMgPt", "space_group": "P-62m", "property": "orbital make-up of the electronic states", "method": {"name": "r²SCAN, with Löwdin's projections of the states", "program": "our DFT code", "known_error": "In our tests on 61 crystals, our DFT code and VASP agreed within 0.05 eV on a centre and 1 point on a share nine times in ten, but another choice of orbitals often changes a share by 10 to 60% of itself, and typically moves a centre by 0.1 eV, or by 0.3 for an early metal's d and 0.7 for a metal's p."}, "notes": ["Our DFT code projects the states on free atoms' orbitals, made orthogonal by Löwdin's method, and our own script averages over energy, so counts and shares are approximate.", "A shell's centre is the mean energy of the middle 80% of its filled states, over all its element's atoms, and its marks are the means around their 10% and 90% points. Its count includes its share of the bonds, so a formally empty shell has one too.", "Energies are from the Fermi level, and states are counted down to −12 eV, or −17 for Nd 5d. A shell may have gaps between its marks, so its centre is a mean and needn't be a level. Weight in a distant band can pull a mark far out, and the centre too.", "Densities of states are of both spins, and are converged to about 5%, except beside narrow peaks and in dips. Those at the Fermi level are averaged over about 0.1 eV, so beside a steep edge they take in its tail.", "The rest of the states lies in shells that aren't named, such as most elements' outer s, or in no orbital, as between the atoms. Most metals' empty p shells aren't projected on, so their neighbours' counts and shares take in part of that weight.", "The d shell of Nd is wide enough to take in part of the neighbours' states, so its weight in the filled states and at the Fermi level can be too high.", "These states are calculated without spin–orbit coupling, which would split Pt 5d.", "The remaining notes are on the crystal's structure and ground state.", "Nd is calculated as trivalent, with its 4f electrons held in the core, so their moment and levels are left out. Its PAW file is pslibrary's, regenerated with an added f projector that was set by agreement with VASP.", "The ground state's values with spin–orbit coupling are our DFT code's without it, plus the changes that VASP finds in r²SCAN, since our DFT code can't add it with our PAW files that hold 4f electrons in the core."], "structure": {"cell": {"a": 7.552, "c": 4.114}, "sites": [["Nd", "3f", 0.413, 0, 0], ["Mg", "3g", 0.7612, 0, 0.5], ["Pt", "1a", 0, 0, 0], ["Pt", "2d", "1/3", "2/3", 0.5]], "relaxed_in": "r²SCAN", "starting_structure": "a measured one from the Crystallography Open Database"}, "values": {"filled_shells": {"Nd 5d": {"electrons_per_atom": 2.4, "centre_eV": -2.42, "lower_mark_eV": -4.5, "upper_mark_eV": -0.2}, "Pt 5d": {"electrons_per_atom": 9.2, "centre_eV": -3.46, "lower_mark_eV": -4.1, "upper_mark_eV": -2.8}}, "states_at_the_fermi_level_per_eV_per_atom": 0.8, "mean_states_per_eV_per_atom_in_ranges_from_the_fermi_level": {"−1.5 to 0 eV": 0.41, "−0.3 to 0 eV": 0.63, "0 to 0.3 eV": 0.81, "0 to 1.5 eV": 0.65}, "shares_at_the_fermi_level_percent": {"Nd 5d": 55, "Pt 5d": 8, "the rest": 37}, "states_at_the_fermi_level_per_eV_per_atom_of_its_element": {"Nd 5d": 1.33, "Pt 5d": 0.19}}, "ground_state": {"method": "r²SCAN", "program": "our DFT code", "energy_above_hull_meV_per_atom": 0, "magnetic_order_without_4f_moments": "none"}, "notes_on_the_results": {"notes": ["Within 1.5 eV of the Fermi level the density of states, per eV and atom and averaged over about 0.1 eV, is highest (0.81) at +0.05 eV. It stays above half of that from −0.68 to +1.28 eV. Within 1.5 eV of the Fermi level it is lowest (0.28) at −0.90 eV."]}, "run_times": {"this_property": ["Our DFT code, r²SCAN single point with density of states (9 atoms, 324 k-points, 1,600-point k-mesh for the density of states): 25 s on 16 vCPUs (AMD EPYC)."]}}